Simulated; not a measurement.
{"formula": "YCo2Ge2", "space_group": "I4/mmm", "property": "magnetic ground state among collinear orders", "method": {"name": "r²SCAN", "program": "dft", "known_error": "On metals of V to Ni other than oxides and halides in our tests, it told rightly whether a magnet has a net moment or is an antiferromagnet in 82 of 96, made strong magnets' net moments 14% too large on average, and gave moments to 13 of 22 that have no magnetic order."}, "notes": ["The moments are spins alone, and a site's is that within a sphere whose radius is about 0.4 of its atom's shortest bond.", "r²SCAN can give a metal moments that are too large, or that the real one lacks, and can choose the wrong order."], "caution": "Some of these results are doubtful; see the notes after them.", "values": {"magnetic_order": "antiferromagnetic", "kind_of_order_is_decided_in_this_method": true, "net_moment_μB_per_formula_unit": 0.0, "site_moments_μB": {"Co": [0.92, -0.92]}, "list_of_orders": [{"order": "the ground state's order (spins opposed in half of the Co–Co pairs at 2.83 Å and all at 4.93 Å)", "energy_meV_per_magnetic_atom": -27}, {"order": "spins opposed in half of the Co–Co pairs at 2.83 Å and none at 4.93 Å", "energy_meV_per_magnetic_atom": -22}, {"order": "spins opposed in all of the Co–Co pairs at 2.83 Å and none at 4.93 Å", "energy_meV_per_magnetic_atom": -0.7}, {"order": "parallel spins (0.6 μB on Co)", "energy_meV_per_magnetic_atom": 0}]}, "structure": {"cell": {"a": 4.003, "c": 9.854}, "sites": [["Y", "2a", 0, 0, 0], ["Co", "4d", 0, 0.5, 0.25], ["Ge", "4e", 0, 0, 0.3693]], "relaxed_in": "r²SCAN", "starting_structure": "a calculated one from the Materials Project"}, "measured": ["Measurements find no magnetic order, by magnetisation, on a single crystal (Kong et al., arXiv:1311.3321, 2013)."], "ground_state": {"method": "r²SCAN", "program": "dft", "energy_above_hull_meV_per_atom": 0}, "notes_on_the_results": {"notes": ["By their coarse meshes of k-points, the list's energies can be several meV off.", "Spins are opposed in half of the Co–Co pairs at 2.83 Å and in all at 4.00 Å.", "This is the lowest state found from 16 collinear starts. The list's distances and energies, per Co, are from rougher runs with fewer k-points, on one structure close to the final one. With the two compared states relaxed and with the full k-points, this state lies 30 meV per Co below the state without moments. The list leaves out further states, from +2.8 up.", "In its magnetic order, a distortion strains the crystal by up to 1.1%, which is averaged out in the structure that is given."]}}